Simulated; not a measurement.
{"formula": "Y3ONS2", "space_group": "C2/m", "property": "point defect", "of": {"defect": "F on S's site", "site": ["S", "4i", 0.2152, 0, 0.1519]}, "method": {"name": "HSE06 supercell at one k-point, with the atoms held where r²SCAN left them after a search in PBEsol, and corrected for its size", "program": "VASP 6.6.1, with our DFT code for the band gap and the permittivities, and pydefect 0.10.1 for the correction"}, "notes": ["Charges from +1 to −1 were calculated, in a supercell of 56 atoms whose images lie 9.5 Å apart. There, at one mean-value k-point, away from Γ, VASP relaxed eleven defect structures with PBEsol, and then, with r²SCAN, the best at each charge that the defect held. A relaxation stops, often at its first step in the second functional, once it is predicted to gain under 4 meV more in the first or 8 meV in the second, and that gain is counted. One that runs out of steps may have up to 50 meV left. The size correction (after Kumagai and Oba) uses a static permittivity of 12.4 to 14.9 by axis. Of two sites it is on the one that is lowest at a charge of +1, by 0.26 eV in PBEsol. Its other charges were started only there, and on another site its levels may differ.", "Only the nearest neighbours are listed, so longer bonds may be left out.", "The remaining notes are on the crystal's structure and ground state.", "The gap in r²SCAN is typically 20 to 30% too narrow, by our tests."], "caution": "Some of these results are doubtful; see the notes after them.", "values": {"host_band_gap_eV": 3.24, "stable_charges": [1, 0], "further_charges_may_be_stable": true, "transition_levels": [{"charges": "+1/0", "above_valence_band_eV": 3.16, "below_conduction_band_eV": 0.07, "kind": "shallow donor"}]}, "structure": {"cell": {"a": 15.134, "b": 3.825, "c": 9.522, "beta": 99.54}, "sites": [["Y", "4i", 0.0524, 0, 0.2625], ["Y", "4i", 0.1967, 0, 0.672], ["Y", "4i", 0.3895, 0, 0.0555], ["O", "4i", 0.4599, 0, 0.8613], ["N", "4i", 0.0951, 0, 0.8055], ["S", "4i", 0.2152, 0, 0.1519], ["S", "4i", 0.3648, 0, 0.5302]], "relaxed_in": "r²SCAN", "starting_structure": "a calculated one, made by putting other elements into a structure from the Materials Project or the Crystallography Open Database and relaxing it with the learned potential PET-OMat"}, "ground_state": {"method": "r²SCAN", "program": "our DFT code", "energy_above_hull_meV_per_atom": 7, "magnetic_order": "none"}, "notes_on_the_results": {"notes": ["VASP then ran HSE06 on two of the defect's structures and on the perfect cell, with the atoms held. Those are the states that were stable in r²SCAN or might become so, and the hybrid hasn't tested any other charge. The valence-band top is the perfect cell's highest level, moved by r²SCAN's step from its k-point to the true top, and the gap of 3.2 eV is HSE06's by our DFT code.", "As the Fermi level rises through the gap, the defect's charge goes from +1 to 0. (+1/0) is shallow: no deeper state of its electron was found, and a hydrogen-like model with a calculated band mass of 1.1 free-electron masses binds it by roughly 0.073 eV. No negative state was found to be stable in the gap.", "Counting from the valence-band top, the study from r²SCAN's energies, in the same gap, has (+1/0) shallow, about 0.073 eV from the conduction-band bottom by a hydrogen-like model.", "At a charge of +1, it has 3 Y at 2.32 to 2.86 Å and 2 O at 3.37 Å, where S had 6 Y at 2.74 to 3.01 Å and 2 O at 3.25 Å (of which 3 Y are now 3.14 to 3.62 Å away), and lies 0.7 Å off the site.", "In HSE06 some of the charge is in a band at a charge of 0, so that state is left out.", "At a charge of −1 the extra electrons spread widely from each of the search's usual starting structures that settled in PBEsol, whose conduction band lies too low. So four distorted starting structures were relaxed again at a k-point where that band lies 0.36 eV higher. None gave a settled structure with those electrons localised in the gap. A DX centre isn't ruled out.", "These further numbers aren't settled. A state at a charge of 0 isn't counted, since some of the charge is in a band. If it is counted, then by HSE06's own states, at +1 and 0, (+1/0) lies 0.02 eV below the conduction-band bottom. The energy of so spread an electron depends on the cell. At its one k-point, the perfect crystal's lowest empty level lies 0.18 eV above the conduction-band bottom, and the electron gains up to 0.12 eV by exchange with itself.", "A shallow level's depth isn't the hybrid's own, since the model takes its mass and permittivity from the study in r²SCAN. HSE06 often makes so wide a gap too narrow, by a few tenths of an eV or, in the widest, by over 2 eV, so levels may lie further from one edge or both than is given, and one just inside the true gap may be missed."], "on_the_method": {"known_error": "Twenty donors' levels were 0.13 eV from measured ones on average, but the eight deeper than 0.1 eV were 0.3 off and the worst 1.2."}}, "run_times": {"this_property": ["Our DFT code, r²SCAN single point (14 atoms, 36 k-points): 8 s on 4 vCPUs (AMD EPYC).", "Our DFT code, HSE06 single point with band energies (14 atoms, 36 k-points, bands at 3 k-points): 80 s on 16 vCPUs (AMD EPYC).", "Our DFT code, r²SCAN single point with band energies (14 atoms, 81 k-points, bands at 4 k-points): 13 s on 4 vCPUs (AMD EPYC).", "Our DFT code, r²SCAN DFPT Γ-point phonons, permittivity and Born charges with their ground state (14 atoms, 60 k-points, further k-points of its own for the field's response): 60 s on 16 vCPUs (AMD EPYC).", "pydefect, finite-size charge corrections, 11 runs: 2 to 3 s each on 4 vCPUs, summing to 28 s.", "Its runs, timed or not, include those on the perfect crystal, and the semilocal search for the defect's structures."]}}